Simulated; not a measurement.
{"formula": "GaAs", "crystal": "GaAs", "space_group": "F-43m", "property": "how much a point defect lowers the lattice thermal conductivity", "of": {"defect": "a vacancy on As's site", "site": "4c (0.25, 0.25, 0.25)", "charge": 3, "unpaired_electrons": 0, "masses_amu": {"As": 74.9}, "1e20_per_cm3_as_percent_of_the_atoms": 0.23}, "series": ["Defects on As's site in GaAs, at a charge of +3, as scatterers of heat", "A vacancy on As's site in GaAs, at each charge, as a scatterer of heat", "A vacancy on As's site in different crystals, at a charge of +3, as a scatterer of heat"], "method": {"programs": "VASP 6.6.1 for the forces, phono3py 4.13 for three-phonon scattering and the Boltzmann equation, FourPhonon 1.3 for four-phonon scattering, and our own scripts for the sum over the three lowest branches, isotope scattering (by Tamura's formula), relaxations, force constants and T-matrix", "steps": ["The defect was relaxed in r²SCAN from only 3 starting structures, which ended within 0.01 eV of each other, and the lowest was kept, so a lower structure may have been missed. Its charge and spin were chosen to give a closed shell, and we haven't checked that this charge is the stable one at any Fermi level.", "It was relaxed in r²SCAN in supercells of 64 and 216 sites, and from r²SCAN's structure in HSE06 and in PBEsol in 64, each at that method's own lattice constants, in a uniform background charge. Since one k-point can distort a defect in the small supercell, r²SCAN relaxed it there with 4 symmetric ones, and the force that one alone then leaves was taken out of the other two methods' relaxations. Its distances and stretching constants are given for the large supercell in r²SCAN, and for the small one in the other two.", "In each of those, force constants were calculated for the first neighbours of the vacant site, and for any far-moved or spin-bearing atoms and their neighbours, by moves of ±0.02 Å, with symmetry used for equivalent atoms. HSE06 and PBEsol take the change from the small supercell to the large one from r²SCAN. Further out, to about 11 Å, the change in the force constants comes from the defect's strain and the pure crystal's third-order constants.", "Each phonon's rate of scattering is the T-matrix's, which holds to all orders for one defect in an endless crystal (after Mingo and others, 2010). It's averaged over the defect's orientations, multiplied by the concentration, and added to the phonon's other rates. A rate that is given for a frequency is a weighted mean over the phonons within about 12% of it, each scaled to it as the fourth power (or within about 20% and as the square, for the pure crystal's). So near a sharp resonance it can be far from the rate at that very frequency. Mass and bonds interfere, so their separate parts don't add up to the whole. A resonance here is a frequency at which one scattering channel's phase shift rises through an odd multiple of π/2, where that channel scatters as strongly as it can. It may be sharp or very broad, and is counted only if the shift goes on by at least 0.1π before it falls back. The shifts are found with the crystal's spectrum smoothed over about 0.2% of its highest frequency, so a resonance that needs a sharper feature of that spectrum, such as a flat band's edge, isn't counted. In 200 tests on coarser grids of frequencies and wavevectors, 96% gave the same result within 3%. In the others the lowest resonance moved by up to 60%, or was found on only one grid.", "The pure crystal was relaxed in each method, at 0 K and with no thermal expansion. HSE06's was relaxed in r²SCAN with the hybrid's change in the forces and stress added, as found in a supercell of 64 atoms.", "Its harmonic force constants come from moving each atom by ±0.02 Å, in r²SCAN in a supercell of 216 atoms. HSE06's and PBEsol's are those, plus the method's own difference from r²SCAN in 64 atoms. Each supercell has one k-point, away from Γ, and a cutoff of 420 eV. The host's Ga has its d shell in the PAW core. The dipoles' long-range part has VASP's Born charges in PBEsol, and the electronic permittivity in r²SCAN from our DFT code. It's multiplied by 1.01 in HSE06 and 0.88 in PBEsol, as fitted to their distant force constants.", "Its third- and fourth-order constants were fitted to the forces in small, randomly shaken supercells, in r²SCAN and in PBEsol. HSE06 has no fit of its own. It takes r²SCAN's, with the third order multiplied by 1.03, the ratio of the two methods' cubic forces in one shaken supercell.", "The conductivity is the lattice's alone, with three-phonon, four-phonon and natural isotope scattering, and is a mean over directions unless one is named. Relaxation times were summed over a mesh of 29,791 wavevectors, except in the three lowest branches, which our own script summed over 6,000 distinct ones that crowd towards Γ. There the three- and four-phonon rates are interpolated, with the three-phonon ones near Γ calculated on meshes two and four times as fine. For longer waves than were calculated, both are taken to fall as the square of the frequency. What the full solution of the Boltzmann equation adds to the relaxation times' result was taken from a mesh of 9,261 wavevectors, and the tunnelling between branches was added."], "known_error": "This method missed our pass mark against measurements at 300 K. For 11 impurities that give few free carriers, r²SCAN's added thermal resistivity is typically off by a factor of 1.6, either way, where the mark was 1.5. The worst three are off by 2.5 to 3, and the conductivity itself typically by 22%. Of 21 pairs of their samples that differ clearly, 15 are in the right order. A twelfth impurity gave no result. It's much worse for dopants that give free carriers. For five in Si, 3C-SiC and GaN, the measured added resistivity is typically four times r²SCAN's, and can be far more, probably because the carriers' own scattering is left out. So these values aren't those of a crystal with that many free carriers. The change in the force constants is cut off beyond the nearest atoms, in every method alike. Against r²SCAN's own forces for a frozen sound wave, on ten dopants, that put the bonds' part of the scattering off by about 10% in the middle of the acoustic band, and by a typical factor of 1.5 (2.7 at worst) at the lowest frequencies tested, either way. Against published calculations of 12 defects, r²SCAN's added resistivity is within 40% for nine. For three shallow dopants it's about two to four times smaller than theirs, which we haven't explained."}, "results": {"r²SCAN": {"mean_conductivity_at_300_K_without_free_carriers_W_per_m_K": {"pure": 43.2, "1e17 per cm³": 43.0, "1e18 per cm³": 41.8, "1e19 per cm³": 33.9, "1e20 per cm³": 16.6, "1e21 per cm³": 6.01}, "defects_per_cm3_that_lower_it_by": {"a tenth": 3.7e+18, "half": 5.1e+19}, "with_1e20_defects_per_cm3": {"fall_at_300_K_percent": 62, "added_thermal_resistivity_at_300_K_m_K_per_kW": 37, "other_conductivities_W_per_m_K": {"at 200 K": {"pure": 70.5, "with_defects": 21.8}, "at 400 K": {"pure": 30.7, "with_defects": 13.7}, "at 600 K": {"pure": 19.0, "with_defects": 10.2}, "with boundaries that limit free paths to 20 nm, at 300 K": {"pure": 7.19, "with_defects": 4.46}, "with boundaries that limit free paths to 100 nm, at 300 K": {"pure": 16.6, "with_defects": 7.33}, "with boundaries that limit free paths to 1000 nm, at 300 K": {"pure": 31.2, "with_defects": 10.8}}, "below_which_half_of_the_heat_is_carried_by_relaxation_times_at_300_K": {"frequency_THz": {"pure": 1.8}, "free_path_nm": {"pure": 190}}, "mean_scattering_rates_of_phonons_at_300_K_per_ns": {"0.5 THz": {"by_the_defects": 0.31, "in_the_pure_crystal": 2.2}, "1 THz": {"by_the_defects": 6.3, "in_the_pure_crystal": 4.8}, "1.5 THz": {"by_the_defects": 47, "in_the_pure_crystal": 9.0}, "2 THz": {"by_the_defects": 130, "in_the_pure_crystal": 30}, "3 THz": {"by_the_defects": 110, "in_the_pure_crystal": 49}, "4 THz": {"by_the_defects": 34, "in_the_pure_crystal": 85}}}, "lowest_resonance": {"frequency_THz": 3.5}, "the_neighbours_of_the_empty_site": [{"to": "4 Ga", "distance_Å": 2.98}], "As's_neighbours_in_the_pure_crystal": [{"to": "4 Ga", "distance_Å": 2.46, "stretching_constant_eV_per_Å2": 5.9}]}, "HSE06": {"mean_conductivity_at_300_K_without_free_carriers_W_per_m_K": {"pure": 46.9, "1e17 per cm³": 46.8, "1e18 per cm³": 45.4, "1e19 per cm³": 36.6, "1e20 per cm³": 17.7, "1e21 per cm³": 6.4}, "defects_per_cm3_that_lower_it_by": {"a tenth": 3.6e+18, "half": 4.9e+19}, "with_1e20_defects_per_cm3": {"fall_at_300_K_percent": 62, "added_thermal_resistivity_at_300_K_m_K_per_kW": 35, "other_conductivities_W_per_m_K": {"at 200 K": {"pure": 76.5, "with_defects": 23.3}, "at 400 K": {"pure": 33.4, "with_defects": 14.6}, "at 600 K": {"pure": 20.8, "with_defects": 11.0}, "with boundaries that limit free paths to 20 nm, at 300 K": {"pure": 7.42, "with_defects": 4.58}, "with boundaries that limit free paths to 100 nm, at 300 K": {"pure": 17.3, "with_defects": 7.6}, "with boundaries that limit free paths to 1000 nm, at 300 K": {"pure": 33.3, "with_defects": 11.3}}, "below_which_half_of_the_heat_is_carried_by_relaxation_times_at_300_K": {"frequency_THz": {"pure": 1.8}, "free_path_nm": {"pure": 220}}, "mean_scattering_rates_of_phonons_at_300_K_per_ns": {"0.5 THz": {"by_the_defects": 0.29, "in_the_pure_crystal": 1.9}, "1 THz": {"by_the_defects": 5.7, "in_the_pure_crystal": 4.4}, "1.5 THz": {"by_the_defects": 42, "in_the_pure_crystal": 7.9}, "2 THz": {"by_the_defects": 130, "in_the_pure_crystal": 27}, "3 THz": {"by_the_defects": 110, "in_the_pure_crystal": 50}, "4 THz": {"by_the_defects": 44, "in_the_pure_crystal": 70}}}, "lowest_resonance": {"frequency_THz": 3.5}, "the_neighbours_of_the_empty_site": [{"to": "4 Ga", "distance_Å": 2.98}], "As's_neighbours_in_the_pure_crystal": [{"to": "4 Ga", "distance_Å": 2.45, "stretching_constant_eV_per_Å2": 6.1}]}, "PBEsol": {"mean_conductivity_at_300_K_without_free_carriers_W_per_m_K": {"pure": 36.9, "1e17 per cm³": 36.8, "1e18 per cm³": 35.7, "1e19 per cm³": 28.9, "1e20 per cm³": 14.9, "1e21 per cm³": 5.66}, "defects_per_cm3_that_lower_it_by": {"a tenth": 3.4e+18, "half": 5.5e+19}, "with_1e20_defects_per_cm3": {"fall_at_300_K_percent": 60, "added_thermal_resistivity_at_300_K_m_K_per_kW": 40, "other_conductivities_W_per_m_K": {"at 200 K": {"pure": 61.0, "with_defects": 20.0}, "at 400 K": {"pure": 26.2, "with_defects": 12.2}, "at 600 K": {"pure": 16.1, "with_defects": 8.95}, "with boundaries that limit free paths to 20 nm, at 300 K": {"pure": 6.14, "with_defects": 3.94}, "with boundaries that limit free paths to 100 nm, at 300 K": {"pure": 13.6, "with_defects": 6.38}, "with boundaries that limit free paths to 1000 nm, at 300 K": {"pure": 25.8, "with_defects": 9.4}}, "below_which_half_of_the_heat_is_carried_by_relaxation_times_at_300_K": {"frequency_THz": {"pure": 1.6}, "free_path_nm": {"pure": 250}}, "mean_scattering_rates_of_phonons_at_300_K_per_ns": {"0.5 THz": {"by_the_defects": 0.43, "in_the_pure_crystal": 1.9}, "1 THz": {"by_the_defects": 9.2, "in_the_pure_crystal": 5.0}, "1.5 THz": {"by_the_defects": 77, "in_the_pure_crystal": 11}, "2 THz": {"by_the_defects": 120, "in_the_pure_crystal": 44}, "3 THz": {"by_the_defects": 110, "in_the_pure_crystal": 70}, "4 THz": {"by_the_defects": 26, "in_the_pure_crystal": 130}}}, "lowest_resonance": {"frequency_THz": 3.2}, "the_neighbours_of_the_empty_site": [{"to": "4 Ga", "distance_Å": 2.99}], "As's_neighbours_in_the_pure_crystal": [{"to": "4 Ga", "distance_Å": 2.46, "stretching_constant_eV_per_Å2": 5.9}]}}, "agreement": "At 300 K, 1e20 of these defects per cm³ lower the mean conductivity by 62% in r²SCAN, 62% in HSE06 and 60% in PBEsol. So the methods agree closely on the added resistivity, whose largest value is 1.14 times the smallest. The lowest resonance is at 3.5 THz in r²SCAN, 3.5 THz in HSE06 and 3.2 THz in PBEsol.", "structure": {"host": {"cell_in_Å": {"r²SCAN": {"a": 5.672}, "HSE06": {"a": 5.667}, "PBEsol": {"a": 5.683}}, "sites_in_r²SCAN": [["Ga", "4a", 0.0, 0.0, 0.0], ["As", "4c", 0.25, 0.25, 0.25]], "starting_structure": "a measured one from the Crystallography Open Database"}, "nearby_atoms_in_r²SCAN_in_Å_from_the_empty_site_with_x_along_a_and_y_in_the_plane_of_a_and_b": [["Ga", -1.72, -1.72, -1.72], ["Ga", 1.72, -1.72, 1.72], ["Ga", -1.72, 1.72, 1.72], ["Ga", 1.72, 1.72, -1.72], ["As", -2.87, 0.04, -2.87], ["As", 2.87, 0.04, 2.87], ["As", 2.87, -2.87, -0.04], ["As", 0.04, -2.87, -2.87], ["As", -2.87, 2.87, -0.04], ["As", 0.04, 2.87, 2.87], ["As", 2.87, 2.87, 0.04], ["As", -2.87, -2.87, 0.04], ["As", -0.04, 2.87, -2.87], ["As", -0.04, -2.87, 2.87], ["As", 2.87, -0.04, -2.87], ["As", -2.87, -0.04, 2.87]]}, "notes": {"on all the methods": ["These values are for this defect alone, spread at random, with no clusters or precipitates. The higher concentrations may be far more than the crystal can dissolve.", "A charged defect comes with free carriers or with other defects that balance its charge, and their own scattering is left out, as is any heat that carriers conduct. For a shallow dopant, the free carriers can scatter more than the dopant does.", "The charge's pull on the ions is included only within the supercell. In 16 tests in r²SCAN, carrying it on to 11 Å by Coulomb's law typically raised the added resistivity by about 10% (from −4 to +21%), so it's probably a little low here, unless other charges screen that pull. The rates at the lowest frequencies typically rose by half, and at most nearly threefold, while some others fell. In 56 more tests it moved the lowest resonance by over 10% in about a tenth, and at most by a factor of two.", "Spin–orbit coupling is left out.", "In r²SCAN, the added resistivity at 1e20 per cm³ changes by 1.3% without the finest mesh of wavevectors, by relaxation times.", "The pure crystal's own force constants and scattering rates were calculated once beforehand, in 113 core-hours, which the runs below leave out.", "VASP prints its BRMIX warning once in a charged cell's first, rough run, since that starts from neutral atoms' density. That one is harmless."]}, "run_times": ["r²SCAN relaxation in VASP, 5 runs (63 to 215 atoms): 112 to 1,361 s each on 32 vCPUs (AMD EPYC, Intel Xeon).", "r²SCAN relaxation in VASP (63 atoms): 53 s on 16 vCPUs (Intel Xeon).", "r²SCAN force constants in VASP (63 atoms): 439 s on 16 vCPUs (AMD EPYC).", "the change in the force constants, and the supercell's stability, 4 runs: 1 to 3 s each on 4 vCPUs (AMD EPYC).", "r²SCAN force constants in VASP, 2 runs (215 atoms): 956 to 1,118 s each on 32 vCPUs (Intel Xeon).", "the T-matrix, and the Boltzmann equation in phono3py, 3 runs: 259 to 402 s each on 16 vCPUs (AMD EPYC, Intel Xeon).", "the scattering's phase shifts, for any resonances, 3 runs: 97 to 111 s each on 16 vCPUs (Intel Xeon).", "HSE06 relaxation in VASP (63 atoms): 435 s on 16 vCPUs (AMD EPYC).", "HSE06 force constants in VASP (63 atoms): 1,282 s on 16 vCPUs (AMD EPYC).", "PBEsol relaxation in VASP (63 atoms): 52 s on 16 vCPUs (AMD EPYC).", "PBEsol force constants in VASP (63 atoms): 311 s on 16 vCPUs (Intel Xeon)."]}